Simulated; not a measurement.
{"formula": "SiB3", "space_group": "Imma", "property": "self-trapping of a carrier as a small polaron", "of": {"carrier": "electron"}, "method": {"name": "r²SCAN supercell at one k-point, searched from several distortions in PBEsol, with the carrier's self-interaction avoided by taking its energy from an orbital of the distorted, neutral cell and its forces from a run with a twentieth of it", "program": "VASP 6.6.1, with our DFT code for the permittivities", "known_error": "In 34 cases in oxides and halides, of which only three were free holes, it agreed with measurement on whether a carrier traps itself."}, "notes": ["A starting distortion around a single atom was calculated for B, and for no other element.", "Only a few of the crystal's bonds and sites were distorted, so a trap elsewhere isn't ruled out.", "The remaining notes are on the crystal's structure and ground state.", "The gap in r²SCAN is typically 20 to 30% too narrow, by our tests."], "structure": {"cell": {"a": 8.363, "b": 12.555, "c": 6.205}, "sites": [["Si", "8h", 0, 0.1545, 0.0025], ["Si", "8i", 0.2315, 0.25, 0.5637], ["B", "8h", 0, 0.0691, 0.7286], ["B", "8h", 0, 0.0744, 0.2764], ["B", "16j", 0.1107, 0.1126, 0.5027], ["B", "16j", 0.1749, 0.0016, 0.3447]], "relaxed_in": "r²SCAN", "starting_structure": "a calculated one from the Materials Project"}, "values": {"trapping_energy_eV": 0.0}, "ground_state": {"method": "r²SCAN", "program": "our DFT code", "energy_above_hull_meV_per_atom": 0, "magnetic_order": "none"}, "notes_on_the_results": {"notes": ["The supercell has 128 atoms, and its images lie 10.4 Å apart. In that cell, at one mean-value k-point, away from Γ, VASP relaxed four starting distortions with PBEsol, in which none bound the electron, and then the likeliest of them with r²SCAN. In r²SCAN, at that k-point, the undistorted cell's lowest empty orbital is 60% on B and 40% on Si, counting only what lies within spheres about the atoms, which would miss much of it if it is s-like.", "No self-trapped electron was found. From the likeliest starting structure it spread too far to count as localised in both functionals, even when the forces that it exerts on the atoms were artificially increased. So the trapping energy is given as 0. A large polaron, wider than the cell, isn't ruled out."]}, "run_times": {"this_property": ["Our DFT code, r²SCAN single point (32 atoms, 32 k-points): 9 s on 4 vCPUs (AMD EPYC).", "Our DFT code, r²SCAN DFPT Γ-point phonons, permittivity and Born charges with their ground state (32 atoms, 72 k-points, further k-points of its own for the field's response): 85 s on 16 vCPUs (AMD EPYC)."]}}